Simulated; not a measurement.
{"formula": "Tl4Sc3NpTe8", "space_group": "R-3m", "property": "magnetic ground state among collinear orders", "method": {"name": "r²SCAN+rVV10", "program": "dft", "known_error": "On compounds of Ce, Yb and the actinides in our tests, it told rightly whether a magnet has a net moment or is an antiferromagnet in 29 of 41, and gave moments to 30 of 43 that have no magnetic order."}, "notes": ["The moments are spins alone, and a site's is that within a sphere whose radius is about 0.4 of its atom's shortest bond.", "The values with spin–orbit coupling rest on a further run, with no atom moved and the spins started along c. All the others leave it out. A small change in an actinide's spin doesn't show that the coupling matters little.", "A partly filled 5f shell has several states in r²SCAN, and a calculation can end in one that is up to 0.1 eV per atom above the lowest, with another gap and another ranking of the magnetic orders.", "The moments on neptunium are the spins alone, without the orbital moment, which opposes the spin and is usually as large or larger. The real moments on neptunium, and their order, may be quite different, or they may vanish.", "The ground state's band edges weren't searched for again with spin–orbit coupling, so its gap with that may be too wide. The ground state's two gaps alone don't show whether spin–orbit coupling has inverted the bands.", "With spin–orbit coupling a gap in r²SCAN+rVV10 is usually too narrow, unless the bands are inverted, so it needn't be nearer the real one than the gap without."], "caution": "Some of these results are doubtful; see the notes after them.", "values": {"magnetic_order": "antiferromagnetic", "kind_of_order_is_decided_in_this_method": false, "net_moment_μB_per_formula_unit": 0.0, "site_moments_μB": {"Np": [3.77, -3.77]}, "with_spin_orbit": {"sizes_of_spin_moments_μB": {"Np": 3.64}}, "without_it_on_the_same_k_points": {"sizes_of_spin_moments_μB": {"Np": 3.77}}}, "structure": {"cell": {"a": 8.615, "c": 24.106}, "sites": [["Tl", "3a", 0, 0, 0], ["Tl", "9e", 0.5, 0, 0], ["Sc", "9d", 0.5, 0, 0.5], ["Np", "3b", 0, 0, 0.5], ["Te", "6c", 0, 0, 0.2343], ["Te", "18h", 0.1589, 0.8411, 0.0966]], "relaxed_in": "r²SCAN+rVV10", "starting_structure": "a calculated one from the Alexandria database"}, "ground_state": {"method": "r²SCAN+rVV10", "program": "dft", "energy_above_hull_meV_per_atom": 13}, "notes_on_the_results": {"notes": ["By their coarse meshes of k-points, the list's energies can be several meV off.", "The magnetic order is undecided, since the lowest states are too close to rank with confidence. One of them has a net moment of 4.0 μB per formula unit, and the values are for another. Spins are opposed in 2/3 of the Np–Np pairs at 8.61 Å and in 2/3 at 9.45 Å. The spins form alternating (012) layers, 6.3 Å apart. With its spins parallel, the net moment is 4.00 μB per formula unit, which counts the spin outside the spheres too.", "This is the lowest state found from four collinear starts. The list's distances and energies, per Np, are from rougher runs with fewer k-points, on the structure relaxed from parallel spins. With the two compared states relaxed and with the full k-points, this state lies 0.3 meV per Np below parallel spins.", "In r²SCAN+rVV10, a gap as narrow as this crystal's is often half the real one, or less."]}}